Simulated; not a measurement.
{"formula": "CuTi2O2(PO4)2", "space_group": "P2_1/c", "property": "relaxed structure and formation energy", "method": {"name": "r²SCAN", "program": "dft", "known_error": "On oxides and halides in our tests, it missed measured formation enthalpies by 0.07 eV per atom and volumes by 1% on average. Its competing phases and elements may have used any of our builds. Put on one zero, their energies agreed within 0.13 meV per atom in nine of ten, but about one magnetic run in fifty ended in another state."}, "notes": ["A learned potential took the relaxation's first steps, and DFT finished it. No distortion of lower symmetry was looked for, except any that an order of spins or orbitals brings, so the crystal may be unstable against one.", "The hull is built from a list of measured and predicted phases of these elements, in the same method. Most of those were relaxed by a learned potential and then loosely by DFT, which in a few left the potential's cell as it was.", "In our tests the cohesive energies of 22 transition metals missed by 0.4 eV per atom on average, and a compound carries its elements' errors in proportion.", "A label such as O1 counts that element's sites, in the structure's order.", "A crystal with this formula and space group has been made, but this one began from another, predicted structure, and needn't have the same arrangement of atoms.", "The formation energy is relative to fcc Cu, ω-Ti (lower in r²SCAN than its usual form), black P (measured enthalpies usually start from red P or else from white P, which lies higher) and O₂ molecules.", "Our list of phases has no other structure of this formula, so none was compared.", "r²SCAN can choose the wrong magnetic order, or give one to a crystal that really has none."], "caution": "Some of these results are doubtful; see the notes after them.", "values": {"formation_energy_eV_per_atom": -2.578, "energy_above_hull_meV_per_atom": 0, "cohesive_energy_eV_per_atom": 5.81, "band_gap_eV": 1.49, "gap_is_direct": true, "least_direct_gap_eV": 1.49, "density_g_per_cm3": 3.74, "volume_Å3_per_atom": 11.3, "magnetic_order": "antiferromagnetic", "kind_of_order_is_decided_in_this_method": false, "net_moment_μB_per_formula_unit": 0.0, "dimensions_of_bonding": 3, "is_polar": false, "nearest_neighbours_Å": {"P–O": 1.53, "Ti–O": 1.75, "Cu–O": 1.95}, "neighbours": {"Cu": "6 O (2 at 1.95, 2 at 1.97 and 2 at 2.33 Å) [CuO₆ octahedron, uneven bonds, angles 77 to 103°]", "Ti": "6 O at 1.75 to 2.27 Å [TiO₆ octahedron, uneven bonds, angles 71 to 104°]", "P": "4 O (3 at 1.53 and 1 at 1.55 Å)", "O1": "1 P at 1.55 Å, 1 Cu at 1.97 Å and 1 Ti at 2.11 Å", "O2": "2 Ti at 1.75 and 2.27 Å and 1 Cu at 1.95 Å", "O3 and O5": "1 P at 1.53 Å and 1 Ti at 1.90 to 1.91 Å (P–O–Ti 148°)", "O4": "1 P at 1.53 Å, 1 Ti at 2.01 Å (P–O–Ti 139°) and 1 Cu at 2.33 Å"}, "shortest_distances_of_other_pairs_Å": {"Cu–Ti": 2.92, "Ti–Ti": 3.76}, "lowest_mixture_of_other_formulas": [{"formula": "Ti2O(PO4)2", "space_group": "C2/m", "share_of_atoms": 0.578, "formation_energy_eV_per_atom": -2.845, "structure_is_by_analogy": true}, {"formula": "Cu3(PO4)2", "space_group": "P-1", "share_of_atoms": 0.289, "formation_energy_eV_per_atom": -1.667, "structure_is_from": "the Materials Project"}, {"formula": "TiO2", "space_group": "I4_1/amd", "share_of_atoms": 0.133, "formation_energy_eV_per_atom": -3.326, "structure_is_from": "the Materials Project"}], "energy_above_that_mixture_meV_per_atom": -9}, "measured": ["Measured: density 3.71 g/cm³ (α, powder).", "Measured: density 3.729 g/cm³ (α, powder, calculated from X-ray cell, X-ray diffraction)."], "structure": {"cell": {"a": 7.257, "b": 7.068, "c": 7.476, "beta": 117.89}, "sites": [["Cu", "2a", 0, 0, 0], ["Ti", "4e", 0.2628, 0.2205, 0.7969], ["P", "4e", 0.251, 0.6328, 0.002], ["O", "4e", 0.0577, 0.7374, 0.3976], ["O", "4e", 0.2246, 0.1534, 0.002], ["O", "4e", 0.2418, 0.5201, 0.1726], ["O", "4e", 0.2502, 0.4994, 0.8405], ["O", "4e", 0.4432, 0.7398, 0.5895]], "relaxed_in": "r²SCAN", "before_relaxation": {"source": "a calculated one from the Open Quantum Materials Database", "space_group": "P2_1/c", "cell": {"a": 7.266, "b": 7.052, "c": 7.373, "beta": 117.75}, "sites": [["Cu", "2a", 0, 0, 0], ["Ti", "4e", 0.2644, 0.2219, 0.7924], ["P", "4e", 0.2509, 0.6362, 0.0017], ["O", "4e", 0.0573, 0.7342, 0.3937], ["O", "4e", 0.2272, 0.1585, 0.0093], ["O", "4e", 0.2411, 0.5252, 0.1768], ["O", "4e", 0.2537, 0.5025, 0.8391], ["O", "4e", 0.4415, 0.733, 0.59]]}}, "notes_on_the_results": {"notes": ["The lowest orders that were compared lie within 1 meV per magnetic atom of each other, so in this method the crystal would order only below about 10 K, if at all, unless other pairs of spins couple more strongly.", "Through its 6 O, Cu shares faces with 2 Ti, and corners with 2 Ti and 4 P. Through its 6 O, Ti shares a face with 1 Cu, and corners with 1 Cu, 2 Ti (Ti–O–Ti 138°) and 4 P. Through its 4 O, P shares corners with 2 Cu and 4 Ti.", "The TiO₂ in the mixture lies 14 meV per atom below its usual form, which is in space group P4_2/mnm (COD 9001681).", "The relaxed crystal is itself among the listed phases, one from OQMD.", "The magnetic order is undecided, since the lowest states are too close to rank with confidence.", "The gap depends on the order: in r²SCAN and on the same k-points, another state, with a net moment of 1.0 μB per formula unit, has a gap that is 0.08 eV narrower.", "The band gap is direct, at the zone-boundary point k = (0.5, 0, −0.5). The valence bands are as high at the zone-boundary point k = (0, 0, 0.5), to within 0.01 eV. Here k is in the reciprocal axes of the conventional cell.", "Without a U, the gap in r²SCAN of a compound with moments on an open d shell can be several times too narrow."]}, "run_times": {"relaxation_and_ground_state": ["The learned potential PET-MAD, first guess at the structure, which DFT may not use (30 atoms): 16 s on 4 vCPUs (AMD EPYC).", "r²SCAN single point, 17 runs (spin-polarised): from 7 s (30 atoms, 36 k-points, light settings) to 39 s (30 atoms, 120 k-points) on 16 vCPUs (AMD EPYC), summing to 4.8 min.", "r²SCAN single point (30 atoms, 36 k-points, light settings): 13 s on 4 vCPUs (AMD EPYC).", "r²SCAN relaxation (30 atoms, 36 k-points, spin-polarised, 7 steps): 23 s on 16 vCPUs (AMD EPYC).", "r²SCAN single point with band energies, 3 runs (30 atoms, 120 k-points, spin-polarised): from 43 s (bands at 34 k-points) to 61 s (bands at 131 k-points) on 16 vCPUs (AMD EPYC), summing to 2.6 min.", "Together these used 2.1 vCPU-hours."]}}